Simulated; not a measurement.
{"formula": "CsAuNpS3", "space_group": "Cmcm", "property": "effective masses", "method": {"name": "r²SCAN+rVV10 without spin–orbit coupling or phonons, as the bare bands' conductivity masses, averaged over each edge's carriers at 300 K", "program": "The DFT code and BoltzTraP2 26.3.1", "known_error": "We have no test on magnets or on bands as narrow as its electrons', whose masses depend strongly on the functional, and whose real carriers often hop as small polarons."}, "notes": ["A carrier's mass is the harmonic mean over directions.", "The distance to the next band is the least at one k-point, among the states within 0.1 eV of the edge.", "A density-of-states mass is that of one band with both spins which would hold as many carriers.", "The moments are held in their order, which a real crystal may have lost at 300 K. Another order, even of nearly the same energy, can halve or double a heavy mass.", "Values are capped at 50 mₑ. A heavier mass is only rough, and the interpolation's noise can make it far too light.", "In reality an actinide's 5f bands are much changed by spin–orbit coupling and by correlation, which are left out, so the figures for any edge that is made of them are only a rough guide.", "Coordinates of k are in the reciprocal axes of the conventional cell.", "The remaining notes are on the crystal's structure and ground state.", "A partly filled 5f shell has several states in r²SCAN, and a calculation can end in one that is up to 0.1 eV per atom above the lowest, with another gap and another ranking of the magnetic orders.", "The ground state's moments on neptunium are the spins alone, without the orbital moments that spin–orbit coupling brings. The real moments on neptunium, and their order, may be quite different, or they may vanish.", "r²SCAN puts the filled 5f levels of neptunium too high and the empty ones too low, so the real gap may be much wider than r²SCAN's.", "r²SCAN+rVV10 can choose the wrong magnetic order, or give one to a crystal that really has none."], "caution": "Some of these results are doubtful; see the notes after them.", "structure": {"cell": {"a": 4.076, "b": 15.258, "c": 10.354}, "sites": [["Cs", "4c", 0, 0.2588, 0.25], ["Au", "4c", 0, 0.5508, 0.25], ["Np", "4a", 0, 0, 0], ["S", "4c", 0, 0.945, 0.25], ["S", "8f", 0, 0.3825, 0.5385]], "relaxed_in": "r²SCAN+rVV10", "starting_structure": "a calculated one from the Open Quantum Materials Database"}, "values": {"electron_mass_mₑ": 4.1, "electron_masses_by_direction_mₑ": {"along a": 1.8, "along c": 6.5, "along b": "over 50"}, "electron_density_of_states_mass_mₑ": 6.2, "effective_density_of_conduction_states_at_300_K_per_cm3": 3.8e+20, "conduction_bottom_at": "zone-boundary point k = (0.5, 0.5, 0.5)", "distance_to_the_next_conduction_band_of_its_spin_eV": 0.0, "distance_to_the_conduction_bottom_of_the_other_spin_eV": 0.77, "hole_mass_mₑ": 2.0, "hole_masses_by_direction_mₑ": {"along a": 1.2, "along c": 1.7, "along b": 17}, "hole_density_of_states_mass_mₑ": 1.6, "effective_density_of_valence_states_at_300_K_per_cm3": 5.2e+19, "valence_top_at": "zone-boundary point k = (0, 1, 0)", "distance_to_the_next_valence_band_of_its_spin_eV": 0.04, "distance_to_the_valence_top_of_the_other_spin_eV": 0.27}, "ground_state": {"method": "r²SCAN+rVV10", "program": "dft", "energy_above_hull_meV_per_atom": 0, "magnetic_order": "ferromagnetic", "kind_of_order_is_decided_in_this_method": false}, "notes_on_the_results": {"notes": ["Electrons, whose edge lies at the zone-boundary point k = (0.5, 0.5, 0.5): 1.80 mₑ along a, 6.52 along c and 58 along b, with a harmonic mean of 4.12. Their density-of-states mass, that of one band with both spins which would hold as many carriers as all their valleys do, is 6.17 mₑ. Two bands of one spin meet at the edge, to within 5 meV. The other spin's edge lies about 0.77 eV higher.", "HSE06 puts the conduction bottom at zone-boundary point k = (0.5, 0.5, 0), so the electrons' masses may differ from these.", "The gap of these bands, 0.85 eV, is well under HSE06's, 1.87, so their edges may be other states than the real ones, or have other shapes.", "The remaining notes are on the crystal's structure and ground state.", "The magnetic order is undecided, since the lowest states are too close to rank with confidence."]}, "run_times": {"this_property": ["r²SCAN+rVV10 single point with band energies, 7 runs (12 atoms, 120 k-points, spin-polarised): from 46 s (bands at 1 k-point) to 2.2 min (bands at 228 k-points) on 16 vCPUs (Intel Xeon), summing to 10 min.", "BoltzTraP2, band interpolation and Boltzmann transport (12 atoms, 16 bands, 611 irreducible k-points): 26 s on 4 vCPUs (AMD EPYC).", "Together these used 2.8 vCPU-hours."]}}